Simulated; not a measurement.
{"material": "amorphous SiO₂/largely crystalline HfO₂ with an oxide layer of 50% Cs and 50% Tl", "family": "dipole layers between amorphous silica and largely crystalline hafnia", "design": {"dopant": "Tl", "codopant": "Cs", "share": 50}, "added_cations_1e14_per_cm2": {"Cs": 3.63, "Tl": 3.63}, "method": "Learned potentials made this structure. NEP89 quenched the two films, and PET-MAD relaxed them, and then, with every mass set to 25 u, melted the middle of the stack at 5000 K, held it at 3200 K for 4.5 ps, cooled it to 1400 K in 9 ps and then to 100 K, and relaxed it. r²SCAN at 500 eV (PAW, Γ point, dipole correction) then relaxed it for up to 12 steps, towards 0.12 eV/Å. Atoms tagged 0 stayed where the potentials put them, and those tagged 2 moved as one body. The undoped stacks' and crystalline oxides' values were calculated beforehand in the DFT code, with the same PAW files. A threshold shift is the vacuum step of a blank, which is the same stack with a layer of HfO₂, less this stack's.", "check_against_measurements": "This method missed its check: for six elements, differences between mean shifts were 0.32 V off, where 0.25 was allowed and predicting no change gives 0.44. That supports a large change's direction, and not its size. The other quantities are unchecked. No measured shift was compared for Cs. No measured shift was compared for Tl.", "limits": "There is no silicon channel, gate metal or fixed charge, and the layer was put at the interface by hand. The potentials have no explicit long-range electrostatics. PET-MAD's energies favour large dipoles more than r²SCAN's do, so it probably exaggerates differences between layers. The slab's free faces can set its gap. The melt's height is fixed by an assumed volume for each oxide, which the added thickness mostly repeats.", "note": "This is one small glass. Its step scatters from glass to glass by 0.6 to 1.2 V, depending on the layer, so only the mean of many is a prediction. A state's shares are as the DFT code divides it among the atoms, and another division would give other shares.", "zero_of_the_shifts": "The blank only adds HfO₂ to HfO₂, which should shift nothing, yet its vacuum step lies 0.26 ± 0.05 V from that of the stack with no layer, for an unknown cause. So the zero of these shifts is unsure by about that much, and those from the blank were mostly more negative than the measured ones.", "threshold_shift_of_all_cells_V": {"mean": -1.722, "standard_error": 0.103, "cells": 122, "mean_from_the_stack_with_no_layer": -1.457}, "r2SCAN": {"vacuum_step_hafnia_less_silica_eV": -0.052, "slab_gap_eV": 2.933, "highest_filled_state_shares": {"O": 0.61, "Si": 0.01, "Hf": 0.04, "Tl": 0.33, "Cs": 0.01}, "lowest_empty_state_shares": {"O": 0.58, "Si": 0.33, "Hf": 0.0, "Tl": 0.04, "Cs": 0.06}, "threshold_shift_V": -1.608, "largest_force_left_eV_per_angstrom": 0.12, "dopants": {"Cs": {"effective_coordination_number": 3.72, "oxygen_bond_angstrom": 3.054, "share_of_its_oxygens_on_Si": 0.57, "share_of_its_oxygens_on_Hf": 0.57}, "Tl": {"effective_coordination_number": 3.77, "oxygen_bond_angstrom": 2.64, "share_of_its_oxygens_on_Si": 0.23, "share_of_its_oxygens_on_Hf": 0.92}}, "Si_O_Si_bridges": 43, "oxygens_on_one_Si": 9, "O_O_bonds": 0}, "structure_from_the_learned_potentials": {"cell_angstrom": [10.5, 10.5, 30.0], "elements": "O O O O O O Si O O O O Si O Si O O O O O O Si Si O O O Si O O Si Si O O Si O O O Si Si O O O Si O Si O Si O O O O O Si Si Si O O Si Si O Si O Si O Si O O O Si O O O Si O Hf Hf O O Hf O Hf Hf O O Hf O O Hf O O O O O Hf Hf Hf O O O O O O Hf O Hf O O O Hf O Hf O Hf Hf Hf O O Hf O O O O O O Hf O O O O O O O O Hf O O O Hf Hf O O Hf Hf O O Tl Tl O O Tl Tl Cs O Cs Cs Cs O", "tags": "011100101001001010101011100101000010110010110100011001110010010011011101122211221122222221111111222122221222111221111121211112221121122121222111111111111111", "positions_angstrom": [[5.513, 0.102, 5.614], [9.439, 0.744, 9.87], [0.307, 6.377, 12.771], [6.479, 7.03, 10.263], [1.048, 9.253, 6.378], [4.401, 6.578, 8.502], [4.321, 3.295, 9.701], [0.268, 1.223, 5.573], [7.455, 7.747, 19.262], [9.171, 1.807, 7.559], [7.974, 6.078, 5.445], [5.736, 3.577, 19.709], [6.774, 4.021, 6.423], [9.333, 6.546, 8.186], [7.614, 9.325, 14.383], [2.059, 8.61, 8.691], [8.414, 8.87, 10.259], [5.366, 3.629, 8.505], [9.168, 6.488, 9.787], [2.837, 3.448, 9.064], [5.224, 7.622, 9.413], [8.251, 4.642, 6.223], [2.9, 5.893, 12.477], [8.299, 6.974, 12.158], [5.468, 5.488, 13.224], [6.03, 10.327, 8.628], [4.247, 4.987, 6.46], [6.674, 0.279, 10.038], [10.263, 1.562, 8.711], [2.578, 8.8, 10.206], [8.074, 7.434, 7.632], [4.642, 2.486, 6.206], [9.298, 1.867, 5.939], [9.106, 3.44, 5.501], [1.907, 2.422, 11.284], [2.879, 0.58, 6.113], [8.785, 10.109, 13.545], [1.489, 6.249, 11.682], [4.71, 0.629, 8.087], [7.489, 8.835, 5.518], [7.069, 2.663, 19.955], [4.408, 0.924, 6.497], [1.686, 7.726, 11.056], [3.079, 1.239, 11.463], [7.22, 0.104, 7.574], [4.352, 5.267, 12.215], [5.75, 8.758, 8.391], [9.016, 5.047, 7.613], [2.831, 7.26, 6.557], [0.226, 2.978, 9.348], [2.555, 10.337, 10.681], [1.318, 0.357, 6.493], [1.547, 7.996, 7.284], [1.555, 3.478, 10.1], [4.515, 4.491, 10.842], [3.425, 0.948, 12.953], [7.268, 7.373, 6.198], [4.265, 6.544, 6.88], [9.396, 0.846, 14.304], [5.257, 3.793, 6.892], [1.049, 0.831, 8.03], [9.51, 7.316, 13.228], [5.643, 7.14, 6.238], [7.098, 10.354, 5.962], [4.338, 1.915, 10.549], [4.136, 8.268, 10.441], [0.276, 7.023, 7.566], [8.205, 10.441, 10.557], [9.858, 8.908, 13.091], [1.291, 5.0, 10.66], [8.124, 0.929, 5.301], [8.056, 7.347, 10.618], [5.648, 3.894, 18.121], [0.468, 1.948, 24.268], [0.469, 7.203, 24.267], [5.721, 3.102, 24.69], [4.222, 10.306, 18.815], [9.202, 3.62, 19.296], [9.222, 8.353, 24.691], [9.219, 9.788, 23.163], [0.551, 0.546, 20.516], [2.014, 1.82, 19.969], [2.213, 8.351, 24.693], [7.468, 7.205, 24.272], [7.468, 0.699, 22.682], [3.968, 0.699, 22.68], [2.219, 4.538, 23.17], [5.719, 8.353, 24.699], [9.219, 5.911, 24.64], [6.641, 3.128, 15.545], [0.55, 4.39, 19.13], [2.232, 4.755, 21.082], [5.867, 9.067, 18.865], [2.498, 3.629, 19.057], [7.657, 0.789, 20.572], [9.208, 9.958, 21.028], [7.472, 3.425, 22.875], [3.968, 5.95, 22.685], [0.472, 5.942, 22.687], [7.536, 10.276, 18.917], [0.47, 3.416, 22.878], [3.968, 7.201, 24.271], [5.716, 0.661, 24.637], [2.217, 9.786, 23.162], [5.965, 8.607, 16.929], [0.468, 8.666, 22.868], [2.221, 5.909, 24.641], [5.72, 4.542, 23.166], [2.568, 3.133, 17.229], [3.817, 0.73, 20.482], [5.084, 7.624, 20.053], [5.718, 9.79, 23.167], [9.222, 4.54, 23.169], [7.624, 6.245, 20.544], [2.099, 7.35, 20.568], [9.187, 4.755, 21.053], [7.208, 4.335, 16.916], [5.764, 10.385, 20.959], [2.216, 3.098, 24.698], [6.934, 6.125, 16.197], [3.969, 3.424, 22.881], [2.279, 10.042, 21.085], [5.744, 4.828, 20.823], [3.739, 6.298, 20.588], [7.827, 5.098, 18.935], [9.217, 0.658, 24.635], [3.969, 8.673, 22.882], [0.468, 0.692, 22.683], [0.163, 7.083, 18.741], [3.476, 5.409, 18.841], [7.467, 5.952, 22.687], [0.351, 9.967, 18.902], [9.351, 8.567, 19.106], [9.219, 3.101, 24.695], [5.717, 5.911, 24.64], [4.379, 2.704, 19.98], [7.469, 1.955, 24.264], [0.524, 6.084, 20.487], [7.468, 8.673, 22.881], [2.217, 0.656, 24.634], [3.968, 1.951, 24.266], [7.675, 7.974, 15.936], [9.337, 7.268, 20.849], [8.968, 3.41, 17.314], [2.187, 8.467, 18.236], [4.637, 1.915, 16.426], [9.054, 6.9, 14.681], [9.488, 1.859, 20.189], [4.41, 6.238, 16.556], [8.038, 1.044, 16.402], [1.39, 0.827, 15.549], [9.037, 8.579, 17.113], [4.88, 9.088, 13.459], [0.655, 5.452, 16.228], [7.864, 3.46, 12.961], [8.123, 0.202, 12.136]]}, "structure_after_r2SCAN": {"cell_angstrom": [10.5, 10.5, 30.0], "elements": "O O O O O O Si O O O O Si O Si O O O O O O Si Si O O O Si O O Si Si O O Si O O O Si Si O O O Si O Si O Si O O O O O Si Si Si O O Si Si O Si O Si O Si O O O Si O O O Si O Hf Hf O O Hf O Hf Hf O O Hf O O Hf O O O O O Hf Hf Hf O O O O O O Hf O Hf O O O Hf O Hf O Hf Hf Hf O O Hf O O O O O O Hf O O O O O O O O Hf O O O Hf Hf O O Hf Hf O O Tl Tl O O Tl Tl Cs O Cs Cs Cs O", "tags": "011100101001001010101011100101000010110010110100011001110010010011011101122211221122222221111111222122221222111221111121211112221121122121222111111111111111", "positions_angstrom": [[5.513, 0.102, 5.614], [9.448, 0.71, 9.838], [0.339, 6.332, 12.684], [6.492, 7.009, 10.258], [1.048, 9.253, 6.378], [4.401, 6.578, 8.502], [4.322, 3.294, 9.702], [0.268, 1.223, 5.573], [8.216, 8.022, 19.462], [9.171, 1.807, 7.559], [7.974, 6.078, 5.445], [6.574, 3.832, 19.848], [6.774, 4.021, 6.423], [9.333, 6.546, 8.186], [8.013, 9.465, 14.483], [2.059, 8.61, 8.691], [8.398, 8.861, 10.247], [5.366, 3.629, 8.505], [9.165, 6.486, 9.784], [2.837, 3.448, 9.064], [5.237, 7.619, 9.42], [8.251, 4.642, 6.223], [2.95, 5.861, 12.46], [8.328, 7.004, 12.182], [5.523, 5.396, 13.238], [6.03, 10.327, 8.628], [4.247, 4.987, 6.46], [6.687, 0.274, 10.036], [10.263, 1.562, 8.711], [2.604, 8.796, 10.206], [8.074, 7.434, 7.632], [4.642, 2.486, 6.206], [9.298, 1.867, 5.939], [9.106, 3.44, 5.501], [1.936, 2.4, 11.284], [2.879, 0.58, 6.113], [9.082, 10.177, 13.475], [1.552, 6.221, 11.65], [4.71, 0.629, 8.087], [7.489, 8.835, 5.518], [7.916, 2.934, 20.094], [4.408, 0.924, 6.497], [1.738, 7.696, 11.028], [3.114, 1.216, 11.443], [7.22, 0.104, 7.574], [4.4, 5.227, 12.229], [5.75, 8.758, 8.391], [9.016, 5.047, 7.613], [2.831, 7.26, 6.557], [0.23, 2.965, 9.36], [2.558, 10.337, 10.657], [1.318, 0.357, 6.493], [1.547, 7.996, 7.284], [1.571, 3.454, 10.105], [4.537, 4.477, 10.838], [3.514, 0.932, 12.921], [7.268, 7.373, 6.198], [4.265, 6.544, 6.88], [9.844, 0.912, 14.082], [5.257, 3.793, 6.892], [1.049, 0.831, 8.03], [9.626, 7.352, 13.165], [5.643, 7.14, 6.238], [7.098, 10.354, 5.962], [4.349, 1.896, 10.512], [4.166, 8.288, 10.44], [0.276, 7.023, 7.566], [8.218, 10.432, 10.565], [10.022, 8.913, 12.904], [1.327, 4.978, 10.632], [8.124, 0.929, 5.301], [8.064, 7.342, 10.637], [6.454, 4.067, 18.252], [1.349, 2.232, 24.352], [1.35, 7.487, 24.351], [6.602, 3.386, 24.774], [5.11, 10.732, 18.875], [10.055, 3.866, 19.348], [10.103, 8.637, 24.775], [10.1, 10.072, 23.247], [1.406, 0.777, 20.574], [2.855, 2.062, 19.975], [3.094, 8.635, 24.777], [8.349, 7.489, 24.356], [8.349, 0.983, 22.766], [4.848, 0.983, 22.764], [3.099, 4.821, 23.254], [6.6, 8.636, 24.783], [10.1, 6.195, 24.724], [7.32, 3.328, 15.69], [1.391, 4.651, 19.17], [3.075, 5.016, 21.152], [6.676, 9.392, 19.012], [3.322, 3.906, 19.168], [8.544, 1.052, 20.656], [10.079, 10.223, 21.12], [8.353, 3.709, 22.959], [4.849, 6.234, 22.769], [1.352, 6.226, 22.771], [8.429, 10.538, 18.994], [1.351, 3.7, 22.962], [4.849, 7.485, 24.355], [6.596, 0.945, 24.721], [3.098, 10.07, 23.246], [6.668, 8.978, 17.08], [1.349, 8.95, 22.952], [3.102, 6.193, 24.725], [6.601, 4.826, 23.25], [3.481, 3.523, 17.29], [4.669, 1.038, 20.585], [5.752, 8.024, 20.133], [6.599, 10.074, 23.252], [10.103, 4.824, 23.253], [8.512, 6.467, 20.64], [2.926, 7.622, 20.671], [10.07, 5.009, 21.117], [7.954, 4.542, 17.034], [6.637, 10.66, 21.032], [3.097, 3.382, 24.782], [7.443, 6.328, 16.428], [4.85, 3.708, 22.965], [3.147, 10.325, 21.155], [6.626, 5.129, 20.905], [4.576, 6.598, 20.691], [8.684, 5.356, 18.991], [10.098, 0.942, 24.719], [4.85, 8.957, 22.966], [1.349, 0.976, 22.768], [1.017, 7.354, 18.801], [4.354, 5.66, 18.961], [8.348, 6.235, 22.771], [1.142, 10.207, 18.954], [10.148, 8.804, 19.153], [10.1, 3.384, 24.779], [6.598, 6.194, 24.724], [5.203, 3.017, 20.186], [8.35, 2.239, 24.348], [1.37, 6.357, 20.554], [8.348, 8.957, 22.965], [3.098, 0.94, 24.718], [4.848, 2.235, 24.35], [8.199, 8.149, 16.084], [10.204, 7.539, 20.902], [9.743, 3.615, 17.379], [3.084, 8.772, 18.317], [5.288, 2.03, 16.551], [9.337, 6.994, 14.671], [10.359, 2.115, 20.244], [4.881, 5.979, 16.611], [8.711, 1.22, 16.415], [1.836, 1.461, 15.362], [9.705, 8.613, 17.169], [5.173, 9.235, 13.756], [1.122, 5.948, 16.342], [8.061, 3.535, 12.991], [8.199, 0.202, 12.142]]}, "run_times": ["melt and quench of 2 cells with the learned potential PET-MAD, 64 runs (156 atoms): 1,880 to 4,487 s each on 4 vCPUs (AMD EPYC, Intel Xeon).", "r²SCAN relaxation, 124 runs (156 atoms): 123 to 1,184 s each on 16 vCPUs (AMD EPYC, Intel Xeon).", "HSE06 single point, 4 runs (156 atoms): 455 to 1,571 s each on 16 vCPUs (AMD EPYC, Intel Xeon)."]}